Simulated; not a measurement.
{"formula": "YScAuIn", "space_group": "F-43m", "property": "Mössbauer parameters", "of": {"nucleus": "197Au"}, "method": {"name": "r²SCAN", "program": "dft", "known_error": "In our tests on ten salts, and no alloy, its splittings missed the measured ones by 0.4 mm/s on average, and by as much where they were small."}, "notes": ["The parameters are for atoms at rest. They are calculated with harder PAW data than usual. Velocities are for the γ ray of 77.3 keV.", "The line was fitted to shifts from −1.47 to +2.45 mm/s, so one outside that range may be further off.", "The values leave out spin–orbit coupling."], "structure": {"cell": {"a": 7.165}, "sites": [["Y", "4a", 0, 0, 0], ["Sc", "4b", 0.5, 0.5, 0.5], ["Au", "4c", 0.25, 0.25, 0.25], ["In", "4d", 0.75, 0.75, 0.75]], "relaxed_in": "r²SCAN", "starting_structure": "a calculated one from the Alexandria database"}, "values": {"sites": {"Au": {"isomer_shift_mm_per_s": null, "quadrupole_splitting_mm_per_s": 0}}}, "ground_state": {"method": "r²SCAN", "program": "dft", "energy_above_hull_meV_per_atom": 88, "magnetic_order": "none"}, "notes_on_the_results": {"notes": ["At Au the isomer shift comes out as +4.48 mm/s.", "By Löwdin's projections, Au's d orbitals hold 9.62 electrons. These counts move charge from anions to cations, so they compare only between sites with like neighbours, and to about 0.03 electron.", "The isomer shift is against a source in Pt, from the density at the nucleus by a straight line that is fitted to the measured shifts of 12 sites. It misses those by nearly a fifth of their range, so the shift isn't given as a value."]}, "run_times": {"this_property": ["r²SCAN single point with electric field gradients, 2 runs (4 atoms, 800 eV cutoff): 39 s (16×16×16 k-mesh) and 72 s (22×22×22 k-mesh) on 4 vCPUs (Intel Xeon).", "r²SCAN single point (4 atoms, 13×13×13 k-mesh): 15 s on 4 vCPUs (Intel Xeon).", "Together these used 8.4 vCPU-minutes."]}}